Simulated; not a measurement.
{"formula": "Li3GaRh2O6", "space_group": "C2/m", "property": "spin–orbit splittings at the band edges", "method": {"name": "r²SCAN with spin–orbit coupling", "program": "dft", "known_error": "In our tests on 11 semiconductors with no atom heavier than tellurium, r²SCAN's split-off energies were typically 5% under the measured ones (in Carrier and Wei, arXiv:cond-mat/0403409), while its gaps are usually too narrow, and its spin splittings have had only one test against measurement (Sakano et al., arXiv:1205.3005)."}, "notes": ["The bands, and so the gap, were made self-consistent with spin–orbit coupling, with no atom moved.", "The crystal has an inversion, which with time reversal keeps every level twofold, so no band's spins are split.", "Coordinates of k are in the reciprocal axes of the conventional cell.", "The remaining notes are on the crystal's structure and ground state.", "In our tests on compounds of Rh, Ir, Pd, Pt or Au with oxygen or a halogen, the gap in r²SCAN was typically 30 to 50% narrower than HSE06's, which may itself be too wide."], "values": {"r²SCAN_gap_without_the_coupling_eV": 2.21, "r²SCAN_gap_with_the_coupling_eV": 2.21, "valence_top_at": "near k = (0.08, 1, 0.29)", "conduction_bottom_at": "near k = (0.17, 1, 0.37)", "valence_spin_splitting_meV": 0, "valence_spin_splitting_coefficient_α_eV_Å": 0, "conduction_spin_splitting_meV": 0, "conduction_spin_splitting_coefficient_α_eV_Å": 0}, "structure": {"cell": {"a": 5.188, "b": 8.992, "c": 5.044, "beta": 110}, "sites": [["Li", "2a", 0, 0, 0], ["Li", "4g", 0, 0.3274, 0], ["Ga", "2d", 0, 0.5, 0.5], ["Rh", "4h", 0, 0.1666, 0.5], ["O", "4i", 0.2491, 0, 0.727], ["O", "8j", 0.2393, 0.3368, 0.7287]], "relaxed_in": "r²SCAN", "starting_structure": "a calculated one from the Alexandria database"}, "ground_state": {"method": "r²SCAN", "program": "dft", "energy_above_hull_meV_per_atom": 3, "magnetic_order": "none"}, "notes_on_the_results": {"notes": ["Without the coupling, neither edge is a threefold level that lies clear of the other bands, so no split-off energy is given."]}, "run_times": {"this_property": ["r²SCAN+SOC single point with band energies (12 atoms, 100 k-points, with a search for the band edges over many further k-points): 11 s on 16 vCPUs (Intel Xeon)."]}}